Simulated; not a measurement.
{"formula": "Na3In2(PO4)3", "space_group": "C2/c", "property": "relaxed structure and formation energy", "method": {"name": "r²SCAN", "program": "dft", "known_error": "On oxides and halides in our tests, it missed measured formation enthalpies by 0.07 eV per atom and volumes by 1% on average. Its competing phases and elements may have used any of our builds. Put on one zero, their energies agreed within 0.13 meV per atom in nine of ten, but about one magnetic run in fifty ended in another state."}, "notes": ["A learned potential took the relaxation's first steps, and DFT finished it. No distortion of lower symmetry was looked for, except any that an order of spins or orbitals brings, so the crystal may be unstable against one.", "The hull is built from a list of measured and predicted phases of these elements, in the same method. Most of those were relaxed by a learned potential and then loosely by DFT, which in a few left the potential's cell as it was.", "A label such as Na1 counts that element's sites, in the structure's order.", "The formation energy is relative to bcc Na, tetragonal In, black P (measured enthalpies usually start from red P or else from white P, which lies higher) and O₂ molecules.", "The gap in r²SCAN is typically 20 to 30% too narrow, by our tests."], "caution": "Some of these results are doubtful; see the notes after them.", "structure": {"cell": {"a": 12.454, "b": 12.787, "c": 6.605, "beta": 114.15}, "sites": [["Na", "4a", 0, 0, 0], ["Na", "4e", 0, 0.2241, 0.25], ["Na", "4e", 0, 0.5171, 0.25], ["In", "8f", 0.2276, 0.3439, 0.1561], ["P", "4e", 0, 0.7738, 0.25], ["P", "8f", 0.2388, 0.3982, 0.634], ["O", "8f", 0.051, 0.2971, 0.9561], ["O", "8f", 0.0889, 0.1518, 0.7162], ["O", "8f", 0.1365, 0.0764, 0.3316], ["O", "8f", 0.1648, 0.4983, 0.6224], ["O", "8f", 0.1708, 0.3368, 0.4171], ["O", "8f", 0.2377, 0.3291, 0.8288]], "relaxed_in": "r²SCAN", "before_relaxation": {"source": "a calculated one from the Materials Project", "space_group": "C2/c", "cell": {"a": 12.626, "b": 12.979, "c": 6.706, "beta": 114.36}, "sites": [["Na", "4a", 0, 0, 0], ["Na", "4e", 0, 0.2248, 0.25], ["Na", "4e", 0, 0.5168, 0.25], ["In", "8f", 0.2275, 0.3436, 0.1542], ["P", "4e", 0, 0.7745, 0.25], ["P", "8f", 0.2395, 0.3984, 0.6334], ["O", "8f", 0.0508, 0.2957, 0.9557], ["O", "8f", 0.0888, 0.1512, 0.7184], ["O", "8f", 0.1356, 0.0775, 0.3276], ["O", "8f", 0.1659, 0.4983, 0.6202], ["O", "8f", 0.172, 0.3382, 0.4158], ["O", "8f", 0.2356, 0.3293, 0.8245]]}}, "values": {"formation_energy_eV_per_atom": -2.359, "energy_above_hull_meV_per_atom": 0, "cohesive_energy_eV_per_atom": 4.97, "band_gap_eV": 4.23, "gap_is_direct": false, "least_direct_gap_eV": 4.26, "density_g_per_cm3": 4.04, "volume_Å3_per_atom": 12.0, "magnetic_order": "none", "dimensions_of_bonding": 3, "is_polar": false, "nearest_neighbours_Å": {"P–O": 1.51, "In–O": 2.09, "Na–O": 2.37}, "neighbours": {"Na1": "6 O (2 at 2.37, 2 at 2.40 and 2 at 2.58 Å) [2 more O at 3.19 Å]", "Na2": "8 O (6 at 2.43 to 2.46 and 2 at 2.96 Å)", "Na3": "8 O (6 at 2.49 to 2.68 and 2 at 3.02 Å) [2 more O at 3.41 Å]", "In": "6 O at 2.09 to 2.25 Å [InO₆ octahedron, angles 80 to 110°]", "P1 and P2": "4 O at 1.51 to 1.57 Å", "O1 and O4": "1 P at 1.54 to 1.56 Å, 1 In at 2.14 Å (P–O–In 126 to 131°) and 2 Na at 2.46 to 2.68 Å", "O2 and O5": "1 P at 1.54 to 1.55 Å, 1 In at 2.09 to 2.12 Å (P–O–In 120 to 131°) and 2 Na (1 at 2.40 to 2.43 and 1 at 2.96 to 3.02 Å)", "O3": "1 P at 1.51 Å and 3 Na (1 at 2.37, 1 at 2.45 and 1 at 2.58 Å)", "O6": "1 P at 1.57 Å and 2 In at 2.22 and 2.25 Å"}, "shortest_distances_of_other_pairs_Å": {"Na–P": 3.28, "Na–Na": 3.3, "In–In": 3.36, "Na–In": 3.49}, "lowest_mixture_of_other_formulas": [{"formula": "Na3In(PO4)2", "space_group": "C2/m", "share_of_atoms": 0.7, "formation_energy_eV_per_atom": -2.376, "structure_is_from": "the Materials Project"}, {"formula": "InPO4", "space_group": "Cmcm", "share_of_atoms": 0.3, "formation_energy_eV_per_atom": -2.253, "structure_is_from": "the Materials Project"}], "energy_above_that_mixture_meV_per_atom": -20}, "measured": ["Measured: density 4.048 g/cm³ (monoclinic, X-ray density)."], "notes_on_the_results": {"notes": ["Through its 6 O, Na1 shares faces with 2 Na, edges with 2 Na, and corners with 2 In and 6 P. Through its 8 O, Na2 shares faces with 2 Na, edges with 1 Na, 2 In and 2 P, and corners with 2 Na, 2 In and 4 P. Through its 8 O, Na3 shares edges with 3 Na, 4 In and 3 P, and corners with 2 Na and 2 P. Through its 6 O, In shares edges with 3 Na and 1 In, and corners with 2 Na and 6 P. Through its 4 O, P1 shares edges with 3 Na, and corners with 2 Na and 4 In. Through its 4 O, P2 shares an edge with 1 Na, and corners with 5 Na and 4 In.", "Learned potentials relaxed some other structures of this formula and put them higher, and DFT didn't calculate them, so one may still be lower. The nearest is in space group Cc, and is estimated to lie about 20 meV per atom higher.", "The relaxed crystal is itself among the listed phases, one from the Materials Project, and the Materials Project or the COD lists a sample in its space group.", "No moments survive from a start with parallel spins.", "The band gap is indirect, from a point near k = (0.05, 0, −0.44) to Γ. The least direct gap lies at Γ. Here k is in the reciprocal axes of the conventional cell."]}, "run_times": {"relaxation_and_ground_state": ["The learned potential PET-MAD, first guess at the structure, which DFT may not use (40 atoms): 19 s on 4 vCPUs (AMD EPYC).", "r²SCAN single point, 2 runs (40 atoms): 13 s (24 k-points, spin-polarised) and 17 s (90 k-points) on 16 vCPUs (AMD EPYC).", "r²SCAN relaxation (40 atoms, 24 k-points, 6 steps): 15 s on 16 vCPUs (AMD EPYC).", "r²SCAN single point with band energies, 3 runs (40 atoms, 24 k-points): from 10 s (bands at 10 k-points) to 22 s (bands at 68 k-points) on 16 vCPUs (AMD EPYC), summing to 44 s.", "Together these used 25 vCPU-minutes."]}}